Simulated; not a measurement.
{"formula": "Cr2SiO4", "space_group": "Fddd", "property": "magnetic ground state among collinear orders", "method": {"name": "r²SCAN+U (U = 1 eV on Cr)", "program": "dft", "known_error": "On oxides and halides with a U in our tests, it told rightly whether a magnet has a net moment or is an antiferromagnet in 158 of 184, missed measured ordered moments by 0.3 μB on average, and gave an order to 10 of 11 that really have none. Its competing phases and elements may have used one too. Put on one zero, their energies agreed within 0.13 meV per atom in nine of ten, but about one magnetic run in fifty ended in another state."}, "notes": ["The moments are spins alone, and a site's is that within a sphere whose radius is about 0.4 of its atom's shortest bond.", "In our tests on oxides, the gap in r²SCAN with a U missed measured ones by 0.5 eV on average, and was about as often too wide as too narrow."], "caution": "Some of these results are doubtful; see the notes after them.", "values": {"magnetic_order": "antiferromagnetic", "kind_of_order_is_decided_in_this_method": true, "net_moment_μB_per_formula_unit": 0.0, "site_moments_μB": {"Cr": [2.99, -2.99]}, "list_of_orders": [{"order": "the ground state's order (spins opposed in all of the Cr–Cr pairs at 3.07 Å, all at 3.20 Å and all at 3.40 Å)", "energy_meV_per_magnetic_atom": -104}, {"order": "spins opposed in all of the Cr–Cr pairs at 3.07 Å, half at 3.20 Å and all at 3.40 Å", "energy_meV_per_magnetic_atom": -103}, {"order": "spins opposed in all of the Cr–Cr pairs at 3.07 Å, none at 3.20 Å and all at 3.40 Å", "energy_meV_per_magnetic_atom": -102}, {"order": "spins opposed in all of the Cr–Cr pairs at 3.07 Å, half at 3.20 Å and none at 3.40 Å", "energy_meV_per_magnetic_atom": -87}, {"order": "parallel spins", "energy_meV_per_magnetic_atom": 0}]}, "structure": {"origin_choice": 2, "cell": {"a": 5.686, "b": 9.687, "c": 11.179}, "sites": [["Cr", "16f", 0.125, 0.4827, 0.125], ["Si", "8a", 0.125, 0.125, 0.125], ["O", "32h", 0.0434, 0.2706, 0.4509]], "relaxed_in": "r²SCAN+U (U = 1 eV on Cr)", "starting_structure": "a measured one from the Crystallography Open Database"}, "ground_state": {"method": "r²SCAN+U", "program": "dft", "energy_above_hull_meV_per_atom": 90}, "notes_on_the_results": {"notes": ["By their coarse meshes of k-points, the list's energies can be several meV off.", "The lowest calculated mixture of competing phases rests on the fitted energy of Cr, with which that metal's compounds are usually off by 0.1 eV for each of its atoms, and seldom by over 0.3. Alloys and other metal-rich compounds of Cr are left out in r²SCAN+U, and one of them might lower the mixture.", "Spins are opposed in all of the Cr–Cr pairs at 2.76 Å and in all at 3.15 Å. The spins form alternating (011) layers, 1.6 to 2.1 Å apart.", "This is the lowest state found from 11 collinear starts. The list's distances and energies, per Cr, are from rougher runs with fewer k-points, on the structure relaxed from parallel spins. With the two compared states relaxed and with the full k-points, this state lies 144 meV per Cr below parallel spins. The list leaves out further states, from −53 up.", "The electrons with a U may settle in several states, and this is the lowest that a search found in this cell."]}}